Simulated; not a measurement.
{"formula": "YCuZn", "space_group": "C2/m", "property": "relaxed structure and formation energy", "method": {"name": "r²SCAN", "program": "dft", "known_error": "On alloys and other crystals with few anions or none in our tests, it missed measured formation enthalpies by 0.05 eV per atom and volumes by 1.5% on average. Its competing phases and elements may have used any of our builds. Put on one zero, their energies agreed within 0.13 meV per atom in nine of ten, but about one magnetic run in fifty ended in another state."}, "notes": ["A learned potential took the relaxation's first steps, and DFT finished it. No distortion of lower symmetry was looked for, except any that an order of spins or orbitals brings, so the crystal may be unstable against one.", "The hull is built from a list of measured and predicted phases of these elements, in the same method. Most of those were relaxed by a learned potential and then loosely by DFT, which in a few left the potential's cell as it was.", "In our tests the cohesive energies of 22 transition metals missed by 0.4 eV per atom on average, and a compound carries its elements' errors in proportion.", "The states at the Fermi level are averaged over about 0.1 eV.", "The formation energy is relative to hcp Y (ferromagnetic in r²SCAN, unlike the real metal; the moments lower that metal by about 40 meV per Y atom), fcc Cu and hcp Zn."], "caution": "Some of these results are doubtful; see the notes after them.", "structure": {"cell": {"a": 9.69, "b": 4.35, "c": 6.935, "beta": 130.47}, "sites": [["Y", "4i", 0.0487, 0, 0.2981], ["Cu", "4i", 0.3417, 0, 0.2914], ["Zn", "4i", 0.3289, 0, 0.8911]], "relaxed_in": "r²SCAN", "before_relaxation": {"source": "a calculated one from the Alexandria database", "space_group": "C2/m", "cell": {"a": 9.816, "b": 4.378, "c": 6.963, "beta": 130.24}, "sites": [["Y", "4i", 0.0477, 0, 0.2982], ["Cu", "4i", 0.3412, 0, 0.2943], ["Zn", "4i", 0.3293, 0, 0.8895]]}}, "values": {"formation_energy_eV_per_atom": -0.343, "energy_above_hull_meV_per_atom": 6, "cohesive_energy_eV_per_atom": 3.51, "band_gap_eV": 0.0, "states_at_fermi_level_per_eV_per_atom": 0.58, "unenhanced_sommerfeld_coefficient_mJ_per_K2_per_mol_of_atoms": 1.36, "density_g_per_cm3": 6.51, "volume_Å3_per_atom": 18.53, "magnetic_order": "none", "dimensions_of_bonding": 3, "is_polar": false, "nearest_neighbours_Å": {"Cu–Cu": 2.5, "Cu–Zn": 2.52, "Y–Cu": 2.87}, "neighbours": {"Y": "6 Cu at 2.87 to 3.31 Å, 6 Zn at 2.98 to 3.14 Å and 4 Y (1 at 3.49, 1 at 3.59 and 2 at 3.69 Å)", "Cu": "1 Cu at 2.50 Å, 3 Zn (2 at 2.52 and 1 at 2.70 Å) and 6 Y at 2.87 to 3.31 Å", "Zn": "3 Cu (2 at 2.52 and 1 at 2.70 Å), 1 Zn at 2.60 Å and 6 Y at 2.98 to 3.14 Å"}, "lowest_mixture_of_other_formulas": [{"formula": "YCu2", "space_group": "Imma", "share_of_atoms": 0.5, "formation_energy_eV_per_atom": -0.244, "structure_is_from": "the Materials Project"}, {"formula": "YZn2", "space_group": "Imma", "share_of_atoms": 0.5, "formation_energy_eV_per_atom": -0.453, "structure_is_by_analogy": true}], "energy_above_that_mixture_meV_per_atom": 6}, "notes_on_the_results": {"notes": ["Another structure of this formula, one built by analogy with a form of YMgCu, in space group P-62m, lies 4 meV per atom above the crystal, which counts as a tie, and has nearly the same volume.", "No lower state came from starting with parallel or opposed spins."]}, "run_times": {"relaxation_and_ground_state": ["The learned potential PET-MAD, first guess at the structure, which DFT may not use (6 atoms): 16 s on 4 vCPUs (AMD EPYC).", "r²SCAN single point, 9 runs (6 atoms): from 9 s (300 k-points, light settings) to 30 s (864 k-points) on 4 vCPUs (AMD EPYC), summing to 2.5 min.", "r²SCAN single point, 4 runs (12 atoms, spin-polarised, light settings): from 11 s to 18 s (both of those: 150 k-points) on 16 vCPUs (AMD EPYC), summing to 54 s.", "r²SCAN relaxation (6 atoms, 360 k-points, 6 steps): 11 s on 16 vCPUs (AMD EPYC).", "r²SCAN single point with band energies (6 atoms, 384 k-points, bands at 554 k-points): 12 s on 16 vCPUs (AMD EPYC).", "Together these used 32 vCPU-minutes."]}}